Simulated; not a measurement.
{"subject": "a clean grain boundary", "material": "W (bcc)", "boundary": "Σ73 (981)[-111] symmetric tilt boundary", "method": "Plane-wave PAW DFT in our DFT code, at 0 K, without vibrations or spin–orbit coupling. The cell is a periodic bicrystal of 144 atoms, with two equivalent boundaries about 19 Å apart. r²SCAN relaxed its atoms (to 0.01 eV/Å, from a shaken start in place of the program's test for saddles) and its third vector, with the other two held at r²SCAN's bulk lattice. The boundary's energy is the bicrystal's excess over the perfect crystal, on the same k-points in the plane. The work of separation is the energy to part one boundary into two faces in the same repeat, so it has no plastic work and no larger reconstruction. The faces are as the cut leaves them, and may keep part of the boundary. r²SCAN relaxed the faces on a coarser mesh, and their energy is on the bicrystal's. The values in PBEsol and RPBE are single points on r²SCAN's structures, scaled evenly to each method's own bulk volume. The bicrystal's mesh has 54 k-points, a Gaussian smearing of 0.15 eV is extrapolated to none, and the smooth cutoff's middle is 450 eV in r²SCAN, 450 eV in PBEsol and 450 eV in RPBE. The search for lower electronic states was on for these energies.", "search": "Potentials only proposed the structures. 12,427 trials, many with annealing, varied the grains' slide and the boundary's number of atoms, in one coincidence cell alone. Most ran on the learned potential NEP89, and the learned potential PET-MAD ranked the best. The first two searches, which were independent, did not end on the same energy. r²SCAN relaxed 4 candidates, and this is the lowest that ended soundly, or the simplest within 0.003 J/m² plus 0.7% of it. The cut is the weakest that the potential found among 87 flat and wavy ones, with the two weakest compared in r²SCAN.", "lab_check": "This sort missed its lab check, of clean boundaries in metals. The median of three of our higher-energy boundaries stood for a polycrystal. The energies were measured hot, and ours are at 0 K. Works of separation are unchecked.", "our_tests": "These are of samples from all our crystals. Of 62 boundaries searched again, about three times as long and from other seeds, 4 fell by 3 to 5% in energy and no other by over 1%. In 30, grains 1.7 times as thick changed the energy by 1.3% on average (at most 6.5%), and the excess volume by 0.03 Å (10% of its mean). Relaxing 13 again, with no symmetry and the program's own tolerances and test for saddles, left 12 within 0.5%, while one grain of the other transformed. On six, VASP's r²SCAN was within 3% of our DFT code's in the work of separation, and in the energy within 4%, or 0.003 J/m² for a twin of 0.02.", "geometry": {"relation": "The upper grain is the lower one turned by 180° about the boundary's normal.", "disorientation_deg": 11.6, "lower_grain's_directions": {"x": "[-111]", "y": "[7 -10 17]"}, "r²SCAN_lattice_constants_A": [3.169, 3.169, 3.169], "in_series": ["symmetric tilt about [-111], at 11.6° (the tilt angle, which is 0° on (110))"]}, "boundary_energy_J_m2": {"r²SCAN": 1.936, "PBEsol": 1.87, "RPBE": 1.742}, "work_of_separation_J_m2": {"r²SCAN": 5.39, "PBEsol": 5.53, "RPBE": 4.66}, "agreement": "The methods agree on the sign of the boundary's energy, and span 10% of r²SCAN's value. The methods agree on the sign of the work of separation, and span 16% of r²SCAN's value.", "r²SCAN_plain_faces": {"about": "r²SCAN relaxed the perfect crystal's slab, 14 Å thick or more and in its smallest repeat, at the flat cut on this plane that the potential found weakest. Where the grains' planes differ, it's the mean of their two slabs. The work to those faces is the work of that cleaving less the boundary's energy.", "work_of_cleaving_the_perfect_crystal_J_m2": 7.31, "work_of_separation_to_those_faces_J_m2": 5.37}, "r²SCAN_form": {"about": "A bond joins atoms within 3.83 Å. An atom is disturbed if its nearest shells, of twelve or more atoms, lie, as a root mean square, over a tenth of the shortest bond from their places in either grain. A hole's radius is the distance from its middle to the nearest nucleus. Counts are for one boundary.", "excess_volume_A3_per_A2": 0.16, "repeat_in_coincidence_cells": 1, "repeat's_area_A2": 60.7, "the_boundary's_plane_is": "a glide plane", "disturbed_atoms_per_nm2": 16.5, "net_bonds_missing_per_nm2": 0.0, "bonds_cut_in_separation_per_nm2": 59.3, "shortest_distances_A": {"bicrystal": {"W–W": 2.48}, "bulk": {"W–W": 2.74}}, "roomiest_hole's_radius_A": {"bicrystal": 2.04, "bulk": 1.77}}, "r²SCAN_sites": {"about": "The 12 most disturbed of the boundary's unlike sites, and then the bulk's.", "columns": ["element", "height_over_the_boundary_A", "in_each_repeat", "bonds", "shortest_bond_A", "mean_bond_A", "voronoi_volume_A3", "bader_charge_e"], "rows": [["W", 1.57, 2, 13, 2.48, 2.89, 15.4, -0.1], ["W", 0.45, 2, 13, 2.48, 2.89, 15.5, -0.09], ["W", 0.76, 2, 15, 2.68, 3.1, 17.9, 0.06], ["W", 2.09, 2, 15, 2.73, 3.1, 17.9, 0.05], ["W", 1.72, 2, 14, 2.74, 3.01, 17.2, -0.05], ["W", 1.69, 2, 14, 2.64, 2.89, 15.4, 0.03], ["W", 1.7, 2, 14, 2.7, 2.94, 16.1, -0.01], ["W", 3.52, 2, 14, 2.55, 2.93, 15.7, 0.01], ["W", 2.66, 2, 14, 2.53, 2.93, 15.8, 0.02], ["W", 0.62, 2, 14, 2.68, 2.95, 16.3, 0.0], ["W", 3.05, 2, 14, 2.69, 2.95, 16.3, 0.0], ["W", 0.54, 2, 14, 2.64, 2.91, 15.7, 0.01], ["W", "bulk", null, 14, 2.74, 2.93, 15.9, 0.0]]}, "r²SCAN_other_forms": [{"repeat_in_coincidence_cells": 1, "boundary_energy_J_m2": 2.024, "excess_volume_A3_per_A2": 0.22}, {"repeat_in_coincidence_cells": 1, "boundary_energy_J_m2": 2.145, "excess_volume_A3_per_A2": 0.23}], "r²SCAN_structure": {"about": "The relaxed bicrystal, in Cartesian Å. One boundary lies at z = 19.04, and the other at about 0.", "cell": [[2.744, 0.0, 0.0], [-0.915, 22.107, 0.0], [0.0, 0.0, 38.077]], "atoms": ["W 1.42 2.82 0.45", "W 0.45 5.38 0.54", "W 2.25 7.92 0.62", "W 1.28 10.42 0.76", "W 0.10 12.72 1.57", "W 1.92 15.28 1.69", "W 0.99 17.85 1.70", "W 0.10 20.46 1.72", "W 0.26 0.97 2.09", "W 2.21 3.77 2.66", "W 1.26 6.35 2.85", "W 0.30 8.86 3.05", "W 2.02 11.30 3.52", "W 1.07 13.89 3.81", "W 0.15 16.47 3.92", "W -0.76 19.06 4.00", "W 1.13 21.62 4.20", "W 1.19 2.10 4.55", "W 0.30 4.75 4.95", "W 2.11 7.32 5.22", "W 1.15 9.83 5.55", "W 0.20 12.40 5.86", "W 2.02 14.99 6.07", "W 1.11 17.58 6.20", "W 0.21 20.14 6.37", "W 0.24 0.60 6.63", "W 2.09 3.18 6.96", "W 1.17 5.77 7.30", "W 0.24 8.33 7.62", "W 2.05 10.89 7.93", "W 1.13 13.47 8.18", "W 0.21 16.06 8.36", "W -0.69 18.63 8.53", "W 1.15 21.20 8.74", "W 1.15 1.66 9.02", "W 0.23 4.24 9.35", "W 2.06 6.82 9.69", "W 1.14 9.39 10.02", "W 0.23 11.96 10.30", "W 2.06 14.53 10.51", "W 1.16 17.11 10.68", "W 0.24 19.69 10.86", "W 0.24 0.16 11.11", "W 2.05 2.72 11.41", "W 1.12 5.28 11.74", "W 0.20 7.88 12.08", "W 2.05 10.46 12.41", "W 1.16 13.02 12.67", "W 0.27 15.58 12.83", "W -0.65 18.17 12.96", "W 1.17 20.76 13.18", "W 1.14 1.22 13.49", "W 0.18 3.74 13.82", "W 1.99 6.31 14.09", "W 1.10 8.96 14.49", "W 0.24 11.54 14.84", "W 2.13 14.10 15.04", "W 1.23 16.69 15.11", "W 0.30 19.27 15.23", "W -0.64 21.86 15.52", "W 1.99 2.19 15.99", "W 1.02 4.71 16.19", "W 0.07 7.28 16.38", "W 2.03 10.08 16.94", "W 1.27 12.70 17.32", "W 0.38 15.32 17.34", "W -0.54 17.88 17.35", "W 1.28 20.44 17.46", "W 1.01 0.63 18.28", "W 0.04 3.13 18.41", "W 1.84 5.68 18.50", "W 0.87 8.23 18.59", "W 0.41 19.29 19.49", "W 1.38 16.73 19.58", "W -0.42 14.18 19.66", "W 0.55 11.68 19.80", "W 1.73 9.38 20.61", "W -0.09 6.83 20.73", "W 0.84 4.26 20.74", "W 1.73 1.65 20.76", "W 1.57 21.13 21.13", "W -0.38 18.34 21.69", "W 0.57 15.76 21.89", "W 1.53 13.25 22.09", "W -0.19 10.81 22.55", "W 0.76 8.22 22.85", "W 1.68 5.63 22.96", "W 2.59 3.05 23.04", "W 0.70 0.49 23.23", "W 0.64 20.01 23.59", "W 1.53 17.36 23.99", "W -0.28 14.79 24.26", "W 0.68 12.28 24.59", "W 1.63 9.71 24.90", "W -0.19 7.12 25.11", "W 0.72 4.53 25.24", "W 1.62 1.96 25.41", "W 1.59 21.51 25.66", "W -0.26 18.93 25.99", "W 0.66 16.34 26.34", "W 1.59 13.78 26.66", "W -0.22 11.21 26.97", "W 0.70 8.64 27.22", "W 1.62 6.05 27.40", "W 2.52 3.47 27.57", "W 0.68 0.90 27.78", "W 0.68 20.44 28.06", "W 1.60 17.87 28.38", "W -0.23 15.29 28.73", "W 0.69 12.72 29.05", "W 1.60 10.15 29.34", "W -0.24 7.58 29.55", "W 0.67 5.00 29.71", "W 1.59 2.41 29.89", "W 1.59 21.95 30.14", "W -0.22 19.38 30.45", "W 0.71 16.82 30.78", "W 1.63 14.23 31.12", "W -0.22 11.65 31.45", "W 0.67 9.09 31.71", "W 1.56 6.53 31.87", "W 2.48 3.94 32.00", "W 0.66 1.34 32.22", "W 0.69 20.89 32.53", "W 1.65 18.37 32.86", "W -0.16 15.80 33.13", "W 0.73 13.15 33.52", "W 1.59 10.57 33.88", "W -0.30 8.00 34.08", "W 0.60 5.42 34.15", "W 1.53 2.83 34.26", "W 2.47 0.25 34.56", "W -0.16 19.92 35.03", "W 0.81 17.40 35.23", "W 1.76 14.82 35.42", "W -0.20 12.03 35.98", "W 0.56 9.40 36.36", "W 1.45 6.79 36.38", "W 2.37 4.22 36.38", "W 0.55 1.67 36.50", "W 0.82 21.48 37.32", "W 1.79 18.98 37.45", "W -0.01 16.43 37.54", "W 0.96 13.88 37.63"]}, "run_times": ["search for the boundary's low forms, on the learned potential NEP89 (in LAMMPS) and the learned potential PET-MAD, 4 runs: 476 to 1,773 s each on 16 vCPUs (AMD EPYC, Intel Xeon).", "r²SCAN relaxation of the bulk, in our DFT code (1 atoms): 18 s on 16 vCPUs (AMD EPYC).", "r²SCAN relaxation of one form of the boundary, with single points of it and of the perfect crystal, in our DFT code, 4 runs (132 to 144 atoms): 419 to 1,142 s each on 32 vCPUs (AMD EPYC, Intel Xeon).", "r²SCAN single points of the bicrystal and the perfect crystal, in our DFT code, 3 runs (132 to 144 atoms): 65 to 174 s each on one H100.", "search for the weakest cut, on the learned potential PET-MAD (144 atoms): 89 s on 16 vCPUs (AMD EPYC).", "r²SCAN relaxation and single point of the cleaved cell, in our DFT code, 2 runs (144 atoms): 3,505 to 3,811 s each on 32 vCPUs (Intel Xeon).", "PBEsol relaxation of the bulk, in our DFT code (1 atoms): 13 s on 16 vCPUs (AMD EPYC).", "PBEsol single points of the bicrystal and the perfect crystal, in our DFT code (144 atoms): 98 s on one H100.", "PBEsol single point of the cleaved cell, in our DFT code, in which at least one calculation stopped for want of memory: 1,951 s on 32 vCPUs (Intel Xeon).", "PBEsol single point of the cleaved cell, in our DFT code (144 atoms): 77 s on one H100.", "RPBE relaxation of the bulk, in our DFT code (1 atoms): 14 s on 16 vCPUs (AMD EPYC).", "RPBE single points of the bicrystal and the perfect crystal, in our DFT code (144 atoms): 85 s on one H100.", "RPBE single point of the cleaved cell, in our DFT code (144 atoms): 4,155 s on 32 vCPUs (Intel Xeon).", "search for the perfect crystal's weakest flat cut, on the learned potential PET-MAD (54 atoms): 22 s on 8 vCPUs (Intel Xeon).", "r²SCAN relaxation and single point of the cleaved cell, in our DFT code (54 atoms): 1,294 s on 16 vCPUs (Intel Xeon)."]}